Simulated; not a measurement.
{"formula": "GdFe5", "space_group": "P6/mmm", "property": "plasma frequency and Fermi velocity", "method": {"name": "r²SCAN", "program": "The DFT code and BoltzTraP2 26.3.1", "known_error": "In our tests on 28 metals, its plasma frequencies missed the measured ones by 13% in the median and were mostly too high, most of all in the magnets Fe and FeSn, at 1.7 and 2.6 times the measured."}, "notes": ["BoltzTraP2 interpolated the bands from 444 irreducible k-points. The sums over the Fermi surface are at 300 K, without spin–orbit coupling. The plasma frequency is Drude's, unscreened. All electrons are taken to have one mean free path λ, which isn't calculated. Correlations that make electrons heavier are left out.", "These are the figures of the magnetic order that is given, and can change much with that order.", "The remaining notes are on the crystal's structure and ground state.", "r²SCAN puts the magnetic metals Cr, Fe and Co too low in energy beside many of their compounds, so one that has been made can seem unstable, most of all where that element is among its competing phases.", "r²SCAN can give a metal moments that are too large, or that the real one lacks, and can choose the wrong order."], "values": {"plasma_frequency_eV": 4.21, "rms_fermi_velocity_1e5_m_per_s": 3.8, "resistivity_times_mean_free_path_1e-16_ohm_m2": 13.9, "lowest_plasma_frequency_eV": 4.09, "highest_plasma_frequency_eV": 4.43, "resistivity_times_mean_free_path_along_best_axis_1e-16_ohm_m2": 11.3, "resistivity_times_mean_free_path_along_worst_axis_1e-16_ohm_m2": 15.6, "spin_polarisation_of_current_percent": 52}, "structure": {"cell": {"a": 5.166, "c": 3.928}, "sites": [["Gd", "1a", 0, 0, 0], ["Fe", "2c", "1/3", "2/3", 0], ["Fe", "3g", 0.5, 0, 0.5]], "relaxed_in": "r²SCAN", "starting_structure": "a calculated one from the Materials Project"}, "ground_state": {"method": "r²SCAN", "program": "dft", "energy_above_hull_meV_per_atom": 4, "magnetic_order": "ferrimagnetic"}, "notes_on_the_results": {"notes": ["The plasma frequency is 4.09 eV in the ab plane and 4.43 along c, with a root mean square of 4.21.", "The resistivity times λ is 15.6 × 10⁻¹⁶ Ω m² in the ab plane and 11.3 along c, with a harmonic mean of 13.9.", "The mean plasma frequency is 3.66 eV for the majority spin and 2.07 eV for the minority spin, which add in squares. In these sums the two spins have 0.14 and 0.57 states per eV and atom, with root-mean-square velocities of 7.52 and 2.08 × 10⁵ m/s. With one relaxation time, the current's spin polarisation is 52%, in favour of the majority spin."]}, "run_times": {"this_property": ["r²SCAN single point with band energies (6 atoms, 1,300 k-points, bands at 84 k-points, spin-polarised): 26 s on 4 vCPUs (AMD EPYC).", "r²SCAN single point with band energies, 4 runs (6 atoms, 1,300 k-points, spin-polarised): from 11 s to 21 s (both of those: bands at 320 k-points) on 16 vCPUs (AMD EPYC), summing to 61 s.", "BoltzTraP2, band interpolation and Boltzmann transport, 3 runs (6 atoms, 10 bands): from 15 s (189 irreducible k-points) to 17 s (444 irreducible k-points) on 4 vCPUs (AMD EPYC), summing to 49 s.", "Together these used 21 vCPU-minutes."]}}